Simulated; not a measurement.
{"formula": "LiPaNS", "space_group": "R-3m", "property": "relaxed structure and formation energy", "method": {"name": "r²SCAN", "program": "dft", "known_error": "On compounds of Pa to Cm in our tests, with or without rVV10, it missed over 50 measured formation enthalpies by 0.07 to 0.08 eV per atom and 147 volumes by 2.2% on average. Its competing phases and elements may have used any of our builds. Put on one zero, their energies agreed within 0.13 meV per atom in nine of ten, but about one magnetic run in fifty ended in another state."}, "notes": ["A learned potential took the relaxation's first steps, and DFT finished it. No distortion of lower symmetry was looked for, except any that an order of spins or orbitals brings, so the crystal may be unstable against one.", "The values with spin–orbit coupling rest on a further run, with no atom moved and the spins started along c. All the others leave it out. With Pa to Cm we haven't tested the coupling's effect on the formation energy against measurement, and it can differ much between functionals and between programs.", "The hull is built from a list of measured and predicted phases of these elements, in the same method. Most of those were relaxed by a learned potential and then loosely by DFT, which in a few left the potential's cell as it was.", "In our tests the cohesive energies of Th to Cm missed by up to 1 eV per atom.", "Our list of phases has no other structure of this formula, so none was compared.", "Few compounds of Pa have been made, so a missing competing phase is likelier than usual.", "A partly filled 5f shell has several states in r²SCAN, and a calculation can end in one that is up to 0.1 eV per atom above the lowest, with another gap and another ranking of the magnetic orders.", "The moments on protactinium are the spins alone, without the orbital moment, which opposes the spin and is usually as large or larger. The real moments on protactinium, and their order, may be quite different, or they may vanish.", "Protactinium has no stable isotope, so this crystal is radioactive.", "r²SCAN can choose the wrong magnetic order, or give one to a crystal that really has none."], "structure": {"cell": {"a": 3.895, "c": 30.383}, "sites": [["Li", "6c", 0, 0, 0.1944], ["Pa", "6c", 0, 0, 0.3793], ["N", "6c", 0, 0, 0.305], ["S", "6c", 0, 0, 0.1121]], "relaxed_in": "r²SCAN", "before_relaxation": {"source": "a calculated one from the Alexandria database", "space_group": "R-3m", "cell": {"a": 3.918, "c": 30.04}, "sites": [["Li", "6c", 0, 0, 0.195], ["Pa", "6c", 0, 0, 0.3791], ["N", "6c", 0, 0, 0.3054], ["S", "6c", 0, 0, 0.1113]]}}, "values": {"formation_energy_eV_per_atom": -1.851, "energy_above_hull_meV_per_atom": 28, "cohesive_energy_eV_per_atom": 5.77, "band_gap_eV": 0.51, "gap_is_direct": false, "least_direct_gap_eV": 0.61, "density_g_per_cm3": 7.09, "volume_Å3_per_atom": 16.63, "magnetic_order": "antiferromagnetic", "kind_of_order_is_decided_in_this_method": true, "net_moment_μB_per_formula_unit": 0.0, "formation_energy_with_spin_orbit_eV_per_atom": -1.86, "band_gap_with_spin_orbit_eV": 0.43, "dimensions_of_bonding": 3, "is_polar": false, "nearest_neighbours_Å": {"Pa–N": 2.25, "Li–S": 2.39}, "neighbours": {"Li": "4 S (3 at 2.39 and 1 at 2.50 Å) [LiS₄ tetrahedron]", "Pa": "4 N (1 at 2.25 and 3 at 2.31 Å) and 3 S at 3.02 Å", "N": "4 Pa (1 at 2.25 and 3 at 2.31 Å)", "S": "4 Li (3 at 2.39 and 1 at 2.50 Å) and 3 Pa at 3.02 Å"}, "shortest_distances_of_other_pairs_Å": {"Li–Li": 2.81, "Pa–Pa": 3.58, "Li–Pa": 3.61}, "lowest_mixture_of_other_formulas": [{"formula": "Pa2N2S", "space_group": "P-3m1", "share_of_atoms": 0.625, "formation_energy_eV_per_atom": -2.1, "structure_is_by_analogy": true}, {"formula": "Li2S", "space_group": "Fm-3m", "share_of_atoms": 0.375, "formation_energy_eV_per_atom": -1.511, "structure_is_from": "the Materials Project"}], "energy_above_that_mixture_meV_per_atom": 28}, "notes_on_the_results": {"notes": ["Through its 4 S, Li shares edges with 3 Li and 3 Pa, and corners with 6 Li (Li–S–Li 109°) and 6 Pa. Through its 4 N and 3 S, Pa shares edges with 3 Li and 9 Pa, and corners with 6 Li.", "The formation energy is relative to bcc Li, tetragonal Pa, N₂ molecules and orthorhombic S₈.", "The band gap is indirect, from a point near k = (0.24, 0.24, 1.5) to the zone-boundary point k = (0.5, 0, 0.5). The least direct gap lies at the zone-boundary point k = (0.5, 0, 0.5). r²SCAN puts the filled 5f levels of protactinium too high and the empty ones too low, so the real gap may be much wider than r²SCAN's. Here k is in the reciprocal axes of the conventional cell.", "Spin–orbit coupling changes the gap by at most a third, and on average narrows the direct gaps by under a third of the least one, so the bands are taken not to be inverted by it."]}, "run_times": {"relaxation_and_ground_state": ["The learned potential PET-MAD, first guess at the structure, which DFT may not use (8 atoms): 16 s on 4 vCPUs (AMD EPYC).", "r²SCAN single point, 17 runs: from 6 s (8 atoms, 98 k-points, light settings) to 33 s (16 atoms, 50 k-points, spin-polarised, light settings) on 4 vCPUs (Intel Xeon), summing to 4.5 min.", "r²SCAN single point, 3 runs (spin-polarised): from 4 s to 28 s (both of those: 16 atoms, 64 k-points, light settings) on 16 vCPUs, summing to 47 s.", "r²SCAN relaxation, 2 runs (8 atoms, 169 k-points): 16 s (7 steps) and 21 s (6 steps) on 4 vCPUs (Intel Xeon).", "r²SCAN relaxation, 2 runs (8 atoms, spin-polarised): 21 s (169 k-points, 6 steps) and 21 s (432 k-points, 7 steps) on 16 vCPUs (Intel Xeon).", "r²SCAN single point with band energies (8 atoms, 432 k-points, bands at 113 k-points, spin-polarised): 17 s on 16 vCPUs (Intel Xeon).", "r²SCAN single point with band energies, 2 runs (8 atoms, spin-polarised): 25 s (100 k-points, bands at 10 k-points) and 51 s (432 k-points, bands at 13 k-points) on 4 vCPUs (Intel Xeon).", "r²SCAN+SOC single point with band energies (8 atoms, 100 k-points, bands at 10 k-points): 16 s on 4 vCPUs (Intel Xeon).", "r²SCAN+SOC single point with band energies (8 atoms, 100 k-points, with a search for the band edges over many further k-points): 27 s on 16 vCPUs (Intel Xeon).", "Together these used 63 vCPU-minutes."]}}